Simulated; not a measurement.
{"formula": "Y2Pd9Pt", "space_group": "P4/mmm", "property": "relaxed structure and formation energy", "method": {"name": "r²SCAN", "program": "dft", "known_error": "On alloys and other crystals with few anions or none in our tests, it missed measured formation enthalpies by 0.05 eV per atom and volumes by 1.5% on average. Its competing phases and elements may have used any of our builds. Put on one zero, their energies agreed within 0.13 meV per atom in nine of ten, but about one magnetic run in fifty ended in another state."}, "notes": ["A learned potential took the relaxation's first steps, and DFT finished it. No distortion of lower symmetry was looked for, except any that an order of spins or orbitals brings, so the crystal may be unstable against one.", "The values with spin–orbit coupling rest on a further run, with no atom moved. All the others leave it out.", "The hull is built from a list of measured and predicted phases of these elements, in the same method. Most of those were relaxed by a learned potential and then loosely by DFT, which in a few left the potential's cell as it was.", "In our tests the cohesive energies of 22 transition metals missed by 0.4 eV per atom on average, and a compound carries its elements' errors in proportion.", "The states at the Fermi level are averaged over about 0.1 eV.", "A label such as Pd1 counts that element's sites, in the structure's order.", "The formation energy is relative to hcp Y (ferromagnetic in r²SCAN, unlike the real metal; the moments lower that metal by about 40 meV per Y atom), fcc Pd (ferromagnetic in r²SCAN, unlike the real metal; the moments lower that metal by about 10 meV per Pd atom) and fcc Pt.", "Our list of phases has no other structure of this formula, so none was compared."], "structure": {"cell": {"a": 4.031, "c": 12.137}, "sites": [["Y", "2g", 0, 0, 0.3283], ["Pd", "1c", 0.5, 0.5, 0], ["Pd", "2e", 0, 0.5, 0.5], ["Pd", "2h", 0.5, 0.5, 0.329], ["Pd", "4i", 0, 0.5, 0.1583], ["Pt", "1a", 0, 0, 0]], "relaxed_in": "r²SCAN", "before_relaxation": {"source": "a calculated one from the Alexandria database", "space_group": "P4/mmm", "cell": {"a": 4.072, "c": 12.233}, "sites": [["Y", "2g", 0, 0, 0.3284], ["Pd", "1c", 0.5, 0.5, 0], ["Pd", "2e", 0, 0.5, 0.5], ["Pd", "2h", 0.5, 0.5, 0.3286], ["Pd", "4i", 0, 0.5, 0.1578], ["Pt", "1a", 0, 0, 0]]}}, "values": {"formation_energy_eV_per_atom": -0.578, "energy_above_hull_meV_per_atom": 38, "cohesive_energy_eV_per_atom": 4.81, "band_gap_eV": 0.0, "states_at_fermi_level_per_eV_per_atom": 0.7, "unenhanced_sommerfeld_coefficient_mJ_per_K2_per_mol_of_atoms": 1.65, "density_g_per_cm3": 11.2, "volume_Å3_per_atom": 16.44, "magnetic_order": "none", "formation_energy_with_spin_orbit_eV_per_atom": -0.578, "band_gap_with_spin_orbit_eV": 0.0, "states_at_fermi_level_with_spin_orbit_per_eV_per_atom": 0.63, "dimensions_of_bonding": 3, "is_polar": false, "nearest_neighbours_Å": {"Pd–Pd": 2.78, "Pd–Pt": 2.78, "Y–Pd": 2.85}, "neighbours": {"Y": "12 Pd (4 at 2.85, 4 at 2.88 and 4 at 2.90 Å) [cuboctahedron]", "Pd1": "8 Pd at 2.78 Å and 4 Pt at 2.85 Å [cuboctahedron]", "Pd2": "8 Pd (4 at 2.85 and 4 at 2.89 Å) and 4 Y at 2.90 Å [cuboctahedron]", "Pd3": "4 Y at 2.85 Å and 8 Pd at 2.89 Å [cuboctahedron]", "Pd4": "8 Pd (2 at 2.78, 4 at 2.85 and 2 at 2.89 Å), 2 Pt at 2.78 Å and 2 Y at 2.88 Å [cuboctahedron]", "Pt": "12 Pd (8 at 2.78 and 4 at 2.85 Å) [cuboctahedron]"}, "shortest_distances_of_other_pairs_Å": {"Y–Pt": 3.98}, "lowest_mixture_of_other_formulas": [{"formula": "YPd7", "space_group": "Fm-3m", "share_of_atoms": 0.667, "formation_energy_eV_per_atom": -0.448, "structure_is_by_analogy": true}, {"formula": "YPd2Pt", "space_group": "P4/mmm", "share_of_atoms": 0.333, "formation_energy_eV_per_atom": -0.953, "structure_is_by_analogy": true}], "energy_above_that_mixture_meV_per_atom": 38}, "notes_on_the_results": {"notes": ["No lower state came from starting with parallel or opposed spins."]}, "run_times": {"relaxation_and_ground_state": ["The learned potential PET-MAD, first guess at the structure, which DFT may not use (12 atoms): 15 s on 4 vCPUs (AMD EPYC).", "r²SCAN single point, 6 runs (12 atoms): from 11 s (144 k-points, light settings) to 23 s (432 k-points) on 4 vCPUs (AMD EPYC), summing to 1.7 min.", "r²SCAN single point, 3 runs (24 atoms, 72 k-points, spin-polarised, light settings): 13 to 16 s each on 16 vCPUs (AMD EPYC), summing to 43 s.", "r²SCAN relaxation (12 atoms, 243 k-points, 6 steps): 9 s on 16 vCPUs (AMD EPYC).", "r²SCAN single point with band energies (12 atoms, 256 k-points, bands at 115 k-points): 35 s on 16 vCPUs (Intel Xeon).", "r²SCAN single point with density of states (12 atoms, 147 k-points, 1,176-point k-mesh for the density of states): 12 s on 16 vCPUs (AMD EPYC).", "r²SCAN+SOC single point with density of states (12 atoms, 147 k-points, 1,176-point k-mesh for the density of states): 36 s on 16 vCPUs (AMD EPYC).", "Together these used 44 vCPU-minutes."]}}